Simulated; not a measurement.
{"formula": "SrZn2Ga", "space_group": "Amm2", "property": "optical response and colour of a metal", "method": {"name": "r²SCAN", "program": "dft", "known_error": "In our tests on 21 metals, its reflectance near 633 nm missed the measured one by 4 percentage points in the median, but by 19 to 28 in copper, TiN and AuAl₂, and in an earlier test by 38 in VN."}, "notes": ["The spectrum is that of independent particles, without local fields or spin–orbit coupling. The free electrons' damping isn't calculated, but taken as 0.1 eV. The transitions between bands are smeared by 0.1 eV, and their lifetimes, which would smooth peaks and dips, are left out.", "A reflectance is a flat surface's at normal incidence, and the colour is that of its mirror reflection in daylight. They and ε are means over polarisations. The film is free-standing and has that mean ε, and the sunlight is AM1.5G. The sphere is far smaller than the wavelength, and a value for a range is a mean over photon energy. The dip is the lowest clear local minimum from 390 to 750 nm, and its place is only rough.", "The lowest plasmon is taken as the first energy at which ε₁ rises through zero with an ε₂ under 2, or under 5 if that zero is sharp. The strongest peak of energy loss can lie far higher. Over 8 eV ε₁ often grazes zero, so the plasmon can be many eV wide, and another zero could have counted. Its energy hasn't been tested against measurement."], "structure": {"cell": {"a": 7.137, "b": 4.176, "c": 11.686}, "sites": [["Sr", "2a", 0, 0, 0], ["Sr", "2b", 0.5, 0, 0.1051], ["Zn", "2a", 0, 0, 0.2782], ["Zn", "2b", 0.5, 0, 0.8202], ["Zn", "4c", 0.1838, 0, 0.7216], ["Ga", "4c", 0.3135, 0, 0.3911]], "relaxed_in": "r²SCAN", "starting_structure": "a calculated one from the Alexandria database"}, "values": {"unscreened_plasma_energy_of_free_electrons_eV": 4.34, "least_unscreened_plasma_energy_over_polarisations_eV": 3.8, "polarisation_of_plasmon_and_onset": "along b", "lowest_plasmon_eV": 11.37, "interband_onset_eV": null, "reflectance_percent": {"450 nm": 59, "550 nm": 54, "633 nm": 54, "650 nm": 54}, "permittivity_at_633_nm": {"ε1": -0.99, "ε2": 20}, "dip_in_reflectance": {"wavelength_nm": 550, "reflectance_percent": 54}, "interband_ε2": {"0.5 eV": 56, "0.75 eV": 42, "1 eV": 30, "1.25 eV": 23, "1.5 eV": 20, "2 eV": 19, "3 eV": 12, "5 eV": 4.2}, "plasmonic_quality_−ε1/ε2_at_633_nm": 0.05, "colour_CIELAB": {"L*": 79, "a*": 1, "b*": -4, "C*": 4}, "sunlight_absorbed_by_an_opaque_piece_percent": 40, "daylight_through_a_10_nm_film_percent": 23, "width_of_hyperbolic_range_eV": 0.0, "absorption_of_a_small_sphere_in_water_um2_per_um3": {"400 to 700 nm": 15, "700 to 1350 nm": 6.2}, "mean_interband_ε2_from_800_to_2500_nm": 32}, "ground_state": {"method": "r²SCAN", "program": "dft", "energy_above_hull_meV_per_atom": 74, "magnetic_order": "none"}, "notes_on_the_results": {"notes": ["The free electrons' plasma energy is 4.34 eV (4.4 along a, 4.8 along b and 3.8 along c). The plasmon is given for light polarised along b, where the crystal conducts best. That polarisation's ε₁ first rises through zero at 1.39 eV, but with an ε₂ of 19 that is too damped to count as a plasmon. The lowest zero that is sharp, or has little loss, is the plasmon at 11.37 eV.", "For light polarised along b, the ε₂ of the transitions between bands is already over 1 at 0.3 eV, the lowest energy that is looked at, so no onset is given. A clear window, in which it stays under 1 just above the plasmon, is looked for only where the plasmon lies under 5 eV.", "At 633 nm, by axis, ε is −1.1 + 21i along a, −2.3 + 23i along b and 0.49 + 16i along c. Depending on the polarisation, it reflects 55% along a, 58% along b and 49% along c, a contrast of 9 points.", "The absorption of a small sphere of it in water has no strong, clear peak between 0.5 and 5 eV, but rises to 132 μm² per μm³ by 5 eV. The sphere's plasmon needs ε₁ near −3.5 and a small ε₂.", "From 1.25 eV to 2.47 eV, ε₁ is negative for one polarisation and positive for another. But to count as hyperbolic it has to be larger in size than ε₂ in both, and no such range is 0.05 eV wide. Within that stretch it comes nearest at 2.32 eV, where ε is −2.4 + 24i along a, −4.6 + 19i along b and 2.1 + 14i along c."]}, "run_times": {"this_property": ["r²SCAN single point with independent-particle optics (8 atoms, 384 k-points, 109 bands, k·p interpolation between the k-points): 2.8 min on 4 vCPUs (Intel Xeon)."]}}